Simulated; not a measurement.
{"formula": "PbGe2Cl6", "space_group": "C2/c", "property": "Bader charges", "method": {"name": "r²SCAN+rVV10, with Bader's analysis of the density", "program": "our DFT code", "known_error": "In our tests on over 100 crystals, our DFT code's and VASP's mean charges of an element differed by 0.01 e in the median, and by about 0.3 e at most, in perchlorates, where our DFT code's match a calculation with all the electrons."}, "notes": ["Sites are numbered by element in the order of the structure's list, and are given only where an element's atoms differ by 0.05 e or more.", "A Bader charge is not an oxidation state: in a salt it's usually smaller, and in an alloy it also counts how the atoms share the space.", "Our own script averages the atoms' charges, and gives any maximum of the density on a bond between two like atoms of a non-metal or metalloid to those atoms.", "The values leave out spin–orbit coupling.", "The remaining notes are on the crystal's structure and ground state.", "Without spin–orbit coupling, the gap in r²SCAN+rVV10 of a halide of Tl or Pb is typically about 10% too narrow."], "caution": "The crystal's structure or ground state is in some doubt; see the notes after the results.", "values": {"mean_charges_e": {"Pb": 1.32, "Ge": 1.16, "Cl": -0.61}, "charges_of_unlike_sites_e": {"Cl1": -0.65, "Cl2": -0.57, "Cl3": -0.61}, "mean_basin_volumes_Å3": {"Pb": 26.8, "Ge": 18.3, "Cl": 30.0}}, "structure": {"cell": {"a": 15.396, "b": 10.029, "c": 6.564, "beta": 104.92}, "sites": [["Pb", "4e", 0, 0.1349, 0.25], ["Ge", "8f", 0.2135, 0.4508, 0.0132], ["Cl", "8f", 0.1016, 0.0701, 0.6642], ["Cl", "8f", 0.1038, 0.4256, 0.667], ["Cl", "8f", 0.1804, 0.2591, 0.1724]], "relaxed_in": "r²SCAN+rVV10", "starting_structure": "a calculated one from the Alexandria database"}, "ground_state": {"method": "r²SCAN+rVV10", "program": "our DFT code", "energy_above_hull_meV_per_atom": 66, "magnetic_order": "none"}, "notes_on_the_results": {"notes": ["The remaining notes are on the crystal's structure and ground state.", "The crystal's relaxation moved far from the starting structure."]}, "run_times": {"this_property": ["Our DFT code, r²SCAN+rVV10 single point with Bader charges (18 atoms, 80 k-points): 26 s on 16 vCPUs (Intel Xeon)."]}}